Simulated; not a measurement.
{"title": "an adsorbed RuCl₃ taking Cl from the terrace, and leaving as RuCl₄, on RuAl(110) with 4 Cl on the cell's terrace", "sort": "a metal adatom's uptake of a ligand, and its desorption", "process": "chemical etching, by neutral molecules or atoms in a vacuum, with no ions, light or solvent", "equation": "*RuCl₃ + *Cl → RuCl₄(g)", "notation": "A star marks an atom or group that is bound to the metal, and (g) one molecule in the gas. The adatom is written with every ligand that touches it, whether or not that also touches the terrace.", "surface": "RuAl(110), with one Ru adatom as *RuCl₃, and 4 further Cl on the terrace in each cell (4.0 per nm²). A learned potential relaxed 240 arrangements, and DFT 3 of the lowest that have just those ligands on the adatom, a further Cl near it and a whole terrace. The lowest that kept those ligands and the terrace in DFT began the search for paths. But the energies count from a form that r²SCAN+rVV10 puts about 0.10 eV lower. It came from a later check, which compared the minima that DFT had already met with any new ones that a learned potential proposed and DFT relaxed, with the further Cl at any distance. Another may be lower still.", "series": [{"series": "A metal's adatom takes a ligand from the terrace and desorbs (the element that it takes: Cl; the atoms of that element that it already has: 3; its other ligands, which are O atoms: 0; the atoms of that element on the cell's terrace: 4)", "what_changes": "the metal and its face", "here": "Ru on RuAl(110)"}, {"series": "A metal's adatom takes a ligand from the terrace and desorbs (the metal and its face: Ru on RuAl(110); the atoms of that element that it already has: 3; its other ligands, which are O atoms: 0; the atoms of that element on the cell's terrace: 4)", "what_changes": "the element that it takes", "here": "Cl"}, {"series": "A metal's adatom takes a ligand from the terrace and desorbs (the metal and its face: Ru on RuAl(110); the element that it takes: Cl; its other ligands, which are O atoms: 0; the atoms of that element on the cell's terrace: 4)", "what_changes": "the atoms of that element that it already has", "here": 3}, {"series": "A metal's adatom takes a ligand from the terrace and desorbs (the metal and its face: Ru on RuAl(110); the element that it takes: Cl; the atoms of that element that it already has: 3; its other ligands, which are O atoms: 0)", "what_changes": "the atoms of that element on the cell's terrace", "here": 4}], "method": {"slab": "The slab was cut from the bulk crystal, with 4 atomic layers. The lowest 2 are held at the bulk's places. For this record DFT relaxed all but the 32 held atoms of the slab's 72 (Al₃₂Ru₃₃Cl₇), in a periodic cell of 11.91 by 10.31 Å at 125° (1.00 nm²) that is 22.5 Å high.", "dft": "Plane-wave PAW DFT, with a cutoff of 510 eV (around which the plane waves fade out), a 3×3 mesh of k-points centred on Γ, Gaussian smearing of 0.2 eV and a dipole correction. Each gas is one molecule in a box, at the same cutoff. Structures were converged on r²SCAN+rVV10's own forces, to 0.03 eV/Å unless a doubt says otherwise, by our optimiser, in which a learned potential only chooses the next point. Each energy is then a single point with a search for lower electronic states, magnetic ones included. The values in rev-vdW-DF2 and RPBE are such single points on r²SCAN+rVV10's structures, and not those methods' own minima or saddles. RPBE has no dispersion term, so can put a state that dispersion binds, as it does a large adsorbed molecule, far too high.", "search": "Paths were searched with the potential PET-MAD (PET-MAD-S 1.6, learned from r²SCAN without spin), with D3(BJ) added. From 4 choices of reacting atoms it relaxed 379 poses with the bonds half made, tried to climb from 10 of them to saddles, and drove the bonds from 40 other starts, and found 42 paths, repeats included. The choices were of these sorts: with Cl pulled along the terrace; with Cl pulled off the terrace. 4 of the lowest paths were then tried in DFT. Each saddle has a negative curvature in DFT, and was followed down on both sides. A lower path, or another reaction altogether, may exist. Beside those counts, a second search from 49 new starts, with another learned potential, offered DFT two further paths. The path from those searches leaves out a move of over 1 Å on the terrace. So a learned potential tried 235 hops, turns and uptakes, in search of a whole route, with any minima that the terrace's symmetry or an exchange of like atoms relates taken as one. DFT sized 3 routes, by a few steps of relaxation at new minima, and across the proposed modes of new saddles. The record gives the best that DFT then followed, with each saddle converged and followed down on both sides. ", "zero_point_terms": "They are harmonic, from the vibrations of 14 atoms at and around the reacting bonds, with all the others held.", "warnings": "The optimiser's points go through the program's interface for dynamics, which can warn of a trajectory's energy whenever the search jumps to an unrelated structure. A real change of electronic state at a given structure shows against its single point, and is then listed as a doubt."}, "known_errors": ["This sort of step hasn't been checked against measurements. In a related check of 14 measured bonds of H, O, Cl and I atoms to metals, r²SCAN+rVV10 overbound by a mean 12% (28% in the four with a halogen), where RPBE erred by 5%.", "In 25 such steps whose site and path were searched again, from other seeds and harder, the barrier moved by a mean 0.09 eV (16%). It fell by 0.1 to 0.2 eV in four, and rose by 0.1 to 0.5 eV in six. ", "Energies are electronic ones, extrapolated to no smearing, with no zero-point, thermal or entropy terms and no spin–orbit coupling. They hold for this slab and coverage, and the slab's size wasn't varied for this case.", "The adatom stands for one that a step edge, an ion or earlier etching has supplied, and the cost of making it isn't included. Real metals often etch through a thicker reacted layer, or as dimers and trimers, which weren't calculated."], "doubts": ["The leaving molecule has an open shell, for which semilocal DFT without spin–orbit coupling is less sure. That bears only on the energies to the gas.", "Some of these results are doubtful; see the notes after them."], "reacting_bonds": {"mechanism_searched": "The adatom binds one more Cl, which may also stay bound to the terrace. The path ends at the adsorbed RuCl₄, if that has a minimum, and the desorption is then given only as an energy.", "bonds_to_form": ["Ru65–Cl69"], "bonds_free_to_break_or_stay": ["Ru54–Cl69", "Ru56–Cl69", "Al62–Cl69"]}, "outcome": "One saddle was found on the path. The step's largest rise is from the path's end to the products apart. The barrier's saddle is that of the approach across the terrace, with the new bond's atoms still 3.3 Å apart. At the path's end the new ligand is on 1 terrace atom.", "values": [{"quantity": "barrier", "definition": "The energy of the saddle less that of the surface before the step.", "eV": {"r²SCAN+rVV10": 0.35, "rev-vdW-DF2": 0.26, "RPBE": 0.23}, "agreement": "The slab's 2 methods with dispersion span 0.09 eV, or 26% of r²SCAN+rVV10's value.", "zero_point_term_to_add_eV": {"r²SCAN+rVV10": -0.02}}, {"quantity": "reverse barrier", "definition": "The energy of the saddle less that of the path's end.", "eV": {"r²SCAN+rVV10": 0.77, "rev-vdW-DF2": 0.7, "RPBE": 0.63}, "agreement": "The slab's 2 methods with dispersion span 0.07 eV, or 9% of r²SCAN+rVV10's value.", "zero_point_term_to_add_eV": {"r²SCAN+rVV10": -0.03}}, {"quantity": "largest rise", "definition": "Each method's own largest rise from one state to a later one, between the reactants and the products, among the states that it calculated. In r²SCAN+rVV10 it's from the path's end to the products apart.", "eV": {"r²SCAN+rVV10": 6.12, "rev-vdW-DF2": 5.97, "RPBE": 3.73}, "agreement": "The slab's 2 methods with dispersion span 0.15 eV, or 2% of r²SCAN+rVV10's value.", "zero_point_term_to_add_eV": {"r²SCAN+rVV10": -0.08}}, {"quantity": "reaction energy", "definition": "The energy of the products apart less that of the surface before the step. It's negative where the step releases energy. The surface after is the lowest of 6 relaxed forms.", "eV": {"r²SCAN+rVV10": 5.7, "rev-vdW-DF2": 5.54, "RPBE": 3.33}, "agreement": "The slab's 2 methods with dispersion agree on the sign, and span 0.16 eV, or 3% of r²SCAN+rVV10's value. RPBE, without dispersion, has the same sign as r²SCAN+rVV10.", "zero_point_term_to_add_eV": {"r²SCAN+rVV10": -0.07}}, {"quantity": "reaction energy before anything leaves", "definition": "The energy of the path's end less that of the surface before the step. The path's end may not be the adsorbed product's lowest form.", "eV": {"r²SCAN+rVV10": -0.42, "rev-vdW-DF2": -0.44, "RPBE": -0.4}, "agreement": "The slab's 2 methods with dispersion agree on the sign, and span 0.02 eV, or 5% of r²SCAN+rVV10's value. RPBE, without dispersion, has the same sign as r²SCAN+rVV10.", "zero_point_term_to_add_eV": {"r²SCAN+rVV10": 0.01}}, {"quantity": "desorption energy of what leaves", "definition": "The energy of the products apart less that of the path's end. It includes the surface's relaxation afterwards, and no barrier to it was searched for. The path's end may not be the adsorbed product's lowest form.", "eV": {"r²SCAN+rVV10": 6.12, "rev-vdW-DF2": 5.97, "RPBE": 3.73}, "agreement": "The slab's 2 methods with dispersion agree on the sign, and span 0.15 eV, or 2% of r²SCAN+rVV10's value. RPBE, without dispersion, has the same sign as r²SCAN+rVV10.", "zero_point_term_to_add_eV": {"r²SCAN+rVV10": -0.08}}], "rate_constants": {"about": "log₁₀ of rates in s⁻¹ over one saddle at one site, by harmonic transition-state theory. Each takes its method's energies, and r²SCAN+rVV10's quantum vibrations of the atoms that the zero-point terms cover, with those under 50 cm⁻¹ raised to that. The spread is that of the methods with dispersion. It isn't the whole error, since tunnelling, other paths, anharmonic motion and the other atoms' entropy are left out. None is given where a barrier is too low for the theory, or from a molecule that the method binds by under 3kT. They haven't been checked against measurements, and aren't rates of growth or etching.", "tables": [{"of": "From the surface before the step over the saddle. The products lie above this saddle, so the whole step can be far slower.", "rates": [{"celsius": 25, "log10_per_second": {"r²SCAN+rVV10": 7.1, "rev-vdW-DF2": 8.5, "RPBE": 9.2}, "spread_in_decades": 1.4}, {"celsius": 250, "log10_per_second": {"r²SCAN+rVV10": 9.6, "rev-vdW-DF2": 10.4, "RPBE": 10.8}, "spread_in_decades": 0.8}, {"celsius": 600, "log10_per_second": {"r²SCAN+rVV10": 11.0, "rev-vdW-DF2": 11.5, "RPBE": 11.7}, "spread_in_decades": 0.5}]}, {"of": "Backwards from the path's end over the saddle.", "rates": [{"celsius": 25, "log10_per_second": {"r²SCAN+rVV10": 0.4, "rev-vdW-DF2": 1.6, "RPBE": 2.8}, "spread_in_decades": 1.2}, {"celsius": 250, "log10_per_second": {"r²SCAN+rVV10": 6.0, "rev-vdW-DF2": 6.6, "RPBE": 7.4}, "spread_in_decades": 0.6}, {"celsius": 600, "log10_per_second": {"r²SCAN+rVV10": 8.9, "rev-vdW-DF2": 9.4, "RPBE": 9.8}, "spread_in_decades": 0.5}]}]}, "notes": ["In the surface after the step the other adsorbed Cl atoms are in the lowest arrangement that was relaxed for this record, so the energies to the gas include their rearranging.", "A separate search found no form of the adsorbed product that lies more than 0.05 eV below the path's end in r²SCAN+rVV10.", "In rev-vdW-DF2 the atoms' moments differ much from r²SCAN+rVV10's in the surface before the step, the surface after the step, the saddle and the path's end.", "In RPBE the atoms' moments differ much from r²SCAN+rVV10's in the surface before the step, the surface after the step, the saddle and the path's end."], "states": {"about": "All of these are r²SCAN+rVV10's, unless a key names another method. An atom's number is its place in the cell, and a bonded neighbour is any atom within about 1.3 times the sum of the covalent radii, which at a saddle can be a mere contact. Energies count from the surface before the step, with any arriving gas far away. An imaginary wavenumber is from DFT's curvature along a direction that the optimiser's model gave, so its size is a lower limit. Atoms' moments are Hirshfeld's. Where a molecule has no bound empty level, its LUMO is a state of its box. A d band's centre is taken from 10 eV below the Fermi level to 5 eV above. The dipole is the whole cell's, and is positive where its positive end is on top.", "in_order": [{"state": "the surface before the step", "is": "a minimum", "energy_eV": 0.0, "lengths_Å": {"Ru65–Cl69": 4.36, "Ru54–Cl69": 2.44, "Ru56–Cl69": 2.52, "Al62–Cl69": 2.36}, "bonded_neighbours_Å": {"Ru54": "Cl69 2.44, Al57 2.50, Al59 2.50, Al46 2.54, Al60 2.56, Al44 2.60, Al62 2.71, Ru56 2.95, Ru38 2.97, Ru52 3.01, Ru39 3.04", "Ru56": "Cl71 2.51, Cl69 2.52, Cl70 2.65, Al61 2.61, Al59 2.63, Al62 2.69, Al64 2.72, Al46 2.77, Al48 2.78, Ru54 2.95, Ru50 2.95, Ru40 3.15", "Al62": "Cl69 2.36, Ru33 2.49, Ru39 2.53, Ru55 2.57, Ru49 2.58, Ru56 2.69, Ru54 2.71, Al47 2.87, Al64 2.94, Al46 2.97, Al60 3.00", "Ru65": "Al57 2.29, Cl67 2.33, Cl68 2.33, Cl66 2.39, Ru49 2.79, Ru51 3.01", "Cl69": "Al62 2.36, Ru54 2.44, Ru56 2.52"}, "bader_charges_e": {"Ru54": -1.65, "Ru56": -0.82, "Al62": 2.04, "Ru65": 0.1, "Cl69": -0.64}, "moments_muB": {"cell": 2.78, "Ru54": -0.02, "Ru56": 0.0, "Al62": 0.0, "Ru65": 0.02, "Cl69": 0.0}, "work_function_eV": 5.12, "d_band_centres_from_the_fermi_level_eV": {"Ru54": -1.33, "Ru56": -1.53, "Ru65": -1.36}, "cell's_moment_by_method_muB": {"r²SCAN+rVV10": 2.8, "rev-vdW-DF2": 0.0, "RPBE": 0.0}, "dipole_e_Å": -0.15}, {"state": "the path's start", "is": "a minimum", "energy_eV": 0.0, "lengths_Å": {"Ru65–Cl69": 4.36, "Ru54–Cl69": 2.44, "Ru56–Cl69": 2.52, "Al62–Cl69": 2.36}}, {"state": "the saddle", "is": "a saddle", "energy_eV": 0.35, "lengths_Å": {"Ru65–Cl69": 3.34, "Ru54–Cl69": 2.33, "Ru56–Cl69": 2.93, "Al62–Cl69": 3.09}, "angles_deg": {"Ru54–Cl69–Ru65": 68, "Ru56–Cl69–Ru65": 114, "Al62–Cl69–Ru65": 123}, "imaginary_wavenumber_per_cm": 130, "bonded_neighbours_Å": {"Ru54": "Cl69 2.33, Al59 2.52, Al60 2.54, Al57 2.55, Al46 2.55, Al44 2.65, Al62 2.65, Ru56 2.91, Ru38 3.01, Ru39 3.02, Ru52 3.04", "Ru56": "Cl71 2.49, Cl70 2.68, Al62 2.62, Al59 2.63, Al61 2.64, Al64 2.71, Al46 2.74, Al48 2.76, Ru54 2.91, Ru50 2.96", "Al62": "Ru33 2.48, Ru39 2.53, Ru55 2.58, Ru49 2.61, Ru56 2.62, Ru54 2.65, Al47 2.88, Al46 2.92, Al64 2.92, Al60 3.01", "Ru65": "Al57 2.28, Cl68 2.34, Cl67 2.34, Cl66 2.36, Ru49 2.99, Ru51 3.09, Ru52 3.10", "Cl69": "Ru54 2.33"}, "bader_charges_e": {"Ru54": -1.57, "Ru56": -0.96, "Al62": 1.89, "Ru65": 0.15, "Cl69": -0.52}, "moments_muB": {"cell": 1.78, "Ru54": -0.03, "Ru56": -0.17, "Al62": 0.01, "Ru65": -0.05, "Cl69": -0.01}, "work_function_eV": 5.27, "dipole_e_Å": -0.23}, {"state": "the path's end", "is": "a minimum", "energy_eV": -0.42, "lengths_Å": {"Ru65–Cl69": 2.37, "Ru54–Cl69": 2.36, "Ru56–Cl69": 3.81, "Al62–Cl69": 3.79}, "bonded_neighbours_Å": {"Ru54": "Cl69 2.36, Al59 2.52, Al60 2.54, Al57 2.56, Al62 2.61, Al46 2.65, Al44 2.67, Ru56 3.03, Ru38 3.05, Ru52 3.05, Ru39 3.09, Ru65 3.13", "Ru56": "Cl71 2.50, Cl70 2.65, Al62 2.58, Al61 2.59, Al59 2.59, Al48 2.60, Al46 2.64, Al64 2.70, Ru50 2.94, Ru40 3.02, Ru54 3.03, Ru33 3.05", "Al62": "Ru33 2.50, Ru39 2.52, Ru56 2.58, Ru54 2.61, Ru55 2.62, Ru49 2.65, Al46 2.86, Al64 2.96, Al47 2.97, Al60 3.00", "Ru65": "Al57 2.30, Cl69 2.37, Cl67 2.37, Cl68 2.37, Cl66 2.37, Ru52 3.13, Ru54 3.13, Ru49 3.13, Ru51 3.14", "Cl69": "Ru54 2.36, Ru65 2.37"}, "bader_charges_e": {"Ru54": -1.51, "Ru56": -1.26, "Al62": 1.82, "Ru65": 0.25, "Cl69": -0.46}, "moments_muB": {"cell": 0.92, "Ru54": -0.11, "Ru56": -0.03, "Al62": 0.01, "Ru65": -0.02, "Cl69": -0.01}, "work_function_eV": 5.25, "dipole_e_Å": -0.23}, {"state": "the surface after the step", "is": "a minimum", "bonded_neighbours_Å": {"Ru54": "Al59 2.53, Al62 2.54, Al44 2.55, Al60 2.56, Al57 2.59, Al46 2.59, Ru52 2.90, Ru39 2.94, Ru38 2.97, Ru56 3.05", "Ru56": "Cl72 2.49, Al62 2.50, Al59 2.55, Al48 2.58, Al64 2.59, Al46 2.63, Al61 2.70, Ru50 2.90, Ru33 2.98, Ru40 3.03, Ru54 3.05", "Al62": "Ru56 2.50, Ru33 2.52, Ru54 2.54, Ru39 2.55, Ru55 2.57, Ru49 2.59, Al46 2.90, Al64 2.96, Al47 2.97, Al60 3.00"}, "bader_charges_e": {"Ru54": -1.86, "Ru56": -1.62, "Al62": 1.81}, "moments_muB": {"cell": -0.57, "Ru54": -0.32, "Ru56": -0.19, "Al62": 0.01}, "work_function_eV": 4.98, "cell's_moment_by_method_muB": {"r²SCAN+rVV10": 0.6, "rev-vdW-DF2": 0.0, "RPBE": 0.0}, "dipole_e_Å": -0.09}, {"state": "the leaving gas", "is": "a molecule of RuCl₄", "lengths_Å": {"Ru65–Cl69": 2.23}, "bonded_neighbours_Å": {"Ru65": "Cl66 2.23, Cl69 2.23, Cl68 2.23, Cl67 2.23", "Cl69": "Ru65 2.23"}, "bader_charges_e": {"Ru65": 1.43, "Cl69": -0.36}, "moments_muB": {"molecule": 4.0, "Ru65": 2.68, "Cl66": 0.33, "Cl67": 0.33, "Cl68": 0.33}, "homo_lumo_gap_eV": {"r²SCAN+rVV10": 1.31}}]}, "structures": {"about": "Positions in Å of the reacting groups and the atoms that hold them, with the vacuum along +z. The minima and saddles are r²SCAN+rVV10's. The slab is periodic in its plane, so two bonded atoms may be printed a cell apart.", "the path's start": "Ru49 2.94 4.32 12.46; Ru51 5.95 4.24 12.41; Ru52 2.99 8.31 12.47; Ru54 5.99 8.32 12.30; Ru56 8.92 8.39 12.58; Al57 4.51 6.34 11.96; Al62 7.45 10.61 12.25; Ru65 4.31 6.01 14.22; Cl66 2.68 4.37 14.81; Cl67 5.90 4.39 14.77; Cl68 2.96 7.82 14.79; Cl69 7.20 9.28 14.19", "the saddle": "Ru49 2.94 4.32 12.46; Ru51 5.95 4.27 12.41; Ru52 2.97 8.33 12.46; Ru54 6.01 8.36 12.33; Ru56 8.91 8.41 12.57; Al57 4.49 6.35 11.95; Al62 7.47 10.57 12.23; Ru65 4.42 6.23 14.23; Cl66 2.81 4.61 14.81; Cl67 6.00 4.59 14.75; Cl68 3.00 7.99 14.80; Cl69 6.74 8.62 14.52", "the path's end": "Ru49 2.90 4.28 12.44; Ru51 5.96 4.30 12.42; Ru52 2.90 8.34 12.44; Ru54 5.96 8.33 12.42; Ru56 8.99 8.39 12.40; Al57 4.44 6.31 11.97; Al62 7.45 10.46 12.25; Ru65 4.43 6.32 14.27; Cl66 2.82 4.65 14.78; Cl67 6.02 4.63 14.75; Cl68 2.82 7.98 14.78; Cl69 6.02 8.00 14.76"}, "notes_on_the_results": {"doubts": ["In r²SCAN+rVV10 this slab is slightly lower with weak magnetic moments, which may be an artefact of the functional.", "The relaxation of the leaving gas ran out of steps, with a largest force of 0.04 eV/Å."]}, "run_times": ["search for an adatom's site with the learned potential PET-MAD and D3(BJ), 2 runs (72 atoms): 600 to 685 s each on 16 vCPUs (AMD EPYC).", "r²SCAN+rVV10 relaxation, with the learned potential PET-MAD choosing the steps, 15 runs (67 to 72 atoms): 130 to 2,533 s each on 16 vCPUs (AMD EPYC, AMD EPYC 9755, Intel Xeon, Intel Xeon 6975P-C).", "r²SCAN+rVV10 single point, with a search for lower electronic states, 19 runs (67 to 72 atoms): 874 to 3,714 s each on 16 vCPUs (AMD EPYC, AMD EPYC 9755, Intel Xeon, Intel Xeon 6975P-C).", "r²SCAN+rVV10 relaxations of a molecule in the DFT code, from several shapes and spins (5 atoms): 979 s on 8 vCPUs (AMD EPYC).", "starts for a second search with the learned potential PET-MAD and D3(BJ), 2 runs (72 atoms): 180 to 185 s each on 8 vCPUs (AMD EPYC).", "searches for saddles and their ends with a learned potential, and not DFT, 7 runs (72 atoms): 9 to 35 s each on one shared H100.", "single points on a second search's paths with the learned potential PET-MAD and D3(BJ), 2 runs (72 atoms): 77 to 99 s each on 4 vCPUs (AMD EPYC).", "search for the step's paths with the learned potential PET-MAD and D3(BJ), 2 runs (72 atoms): 240 to 625 s each on 16 vCPUs (Intel Xeon).", "r²SCAN+rVV10 search for saddles and their ends in the DFT code, with the learned potential PET-MAD choosing the steps, 2 runs (72 atoms): 5,770 to 10,098 s each on 16 vCPUs (AMD EPYC, AMD EPYC 9755).", "relaxations with the learned potential PET-MAD and D3(BJ) (67 atoms): 516 s on 8 vCPUs (AMD EPYC).", "r²SCAN+rVV10 relaxation of a molecule in the DFT code, with the learned potential PET-MAD choosing the steps, 3 runs (5 atoms): 193 to 207 s each on 8 vCPUs (AMD EPYC, Intel Xeon).", "r²SCAN+rVV10 single point of a molecule in the DFT code, with a search for lower electronic states, 2 runs (5 atoms): 45 to 93 s each on 8 vCPUs (AMD EPYC, Intel Xeon).", "rev-vdW-DF2 single point of a molecule in the DFT code, with a search for lower electronic states (5 atoms): 43 s on 8 vCPUs (AMD EPYC).", "RPBE single point of a molecule in the DFT code, with a search for lower electronic states (5 atoms): 22 s on 8 vCPUs (AMD EPYC).", "rev-vdW-DF2 single point, with a search for lower electronic states, 2 runs (72 atoms): 259 to 292 s each on 16 vCPUs (AMD EPYC 9755, Intel Xeon 6975P-C).", "RPBE single point, with a search for lower electronic states, 2 runs (72 atoms): 217 to 231 s each on 16 vCPUs (AMD EPYC 9755, Intel Xeon 6975P-C).", "rev-vdW-DF2 single points on 3 structures in the DFT code, with a search for lower electronic states (72 atoms): 730 s on 16 vCPUs (AMD EPYC).", "RPBE single points on 3 structures in the DFT code, with a search for lower electronic states (72 atoms): 948 s on 16 vCPUs (Intel Xeon).", "r²SCAN+rVV10 force constants by finite differences in the DFT code, 6 runs (67 to 72 atoms): 1,531 to 7,467 s each on 16 vCPUs (AMD EPYC, AMD EPYC 9755).", "r²SCAN+rVV10 force constants by finite differences in the DFT code (5 atoms): 227 s on 8 vCPUs (AMD EPYC).", "relaxations with a learned potential, and not DFT (72 atoms): 1 s on one shared H100.", "r²SCAN+rVV10 rough relaxation of a proposed saddle across its mode in the DFT code, with the learned potential PET-MAD choosing the steps, 10 runs (72 atoms): 888 to 1,725 s each on 16 vCPUs (AMD EPYC 9755).", "r²SCAN+rVV10 rough relaxation of a proposed minimum in the DFT code, with the learned potential PET-MAD choosing the steps, 9 runs (72 atoms): 854 to 1,491 s each on 16 vCPUs (AMD EPYC 9755, Intel Xeon 6975P-C).", "rev-vdW-DF2 single points on 2 structures in the DFT code, with a search for lower electronic states (72 atoms): 681 s on 16 vCPUs (AMD EPYC 9755).", "RPBE single points on 2 structures in the DFT code, with a search for lower electronic states (72 atoms): 621 s on 16 vCPUs (AMD EPYC 9755)."]}